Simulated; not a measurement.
{"material": "amorphous Al₉₂Hf₈ oxynitride with 17% N", "family": "amorphous high-κ oxides", "design": {"base": "Al", "second": "Hf", "second_percent": 8, "third": null, "third_percent": 0, "fourth": null, "fourth_percent": 0, "nitrogen": 17}, "nominal_atomic_percent": {"Al": 38.03, "Hf": 3.31, "N": 9.97, "O": 48.69}, "method": "One cell of this glass, which learned potentials quenched from the melt and DFT then relaxed. One cell's values scatter about the glass's. Springs kept the hot anions from pairing. So fast a quench leaves more disorder than a real glass has, and the composition may really crystallise or unmix. VASP then calculated the cells in r²SCAN+rVV10 at one k-point, without spin. A cell counts as relaxed if no force is over 0.15 eV/Å. A learned potential proposes how the ions follow a strain or a field, and directions in which it slides are pinned. That can leave one cell's modulus a fifth too high. The moduli are Voigt's averages, an upper bound. Neighbours are counted within 1.32 times the cation's usual distance to its three nearest anions, and their means are over the cations. The mean bond length averages each kind of bond's median. The formation energy is from the elements' crystals and molecules, whose runs had their own cutoff and k-meshes, with no correction. The electrons' responses are plain r²SCAN's. The spectrum is of independent electrons on a finer mesh, with the empty bands raised by HSE06's shift. Tauc's line is fitted where α is 30,000 to 200,000 per cm, and no gap is given where it ends well below the cells' lowest transitions. The index is at 633 nm, from ε∞ in a finite field, with that spectrum's dispersion.", "check_against_measurements": {"summary": "Against measurements on dense films and bulk glasses of oxides and oxynitrides, this method's mean error, and its root-mean-square error in a change, were: density 1% low and 5% (45 cases); Young's modulus 18% low and 21% (29 cases); index 1% high and 3% (34 cases); dielectric constant κ 3% low and 37% (76 cases); Tauc gap 13% low and 23% (31 cases, and 1 with no value). Over amorphous materials of all sorts, they were 1% high and 2% for 50 bond lengths, and 1% high and 13% for 53 coordination numbers. No formation energy or thermal conductivity was compared.", "properties": {"density": {"bar": "met", "least_change_taken_as_resolved": "12%"}, "Young's modulus": {"bar": "missed, with an error in a change of 21% (23% among films), against a bar of 11% and 64% for predicting no change", "least_change_taken_as_resolved": "26%"}, "refractive index": {"bar": "missed, with an error in a change of 4.1% among films, against a bar of 3.5% and 19% for predicting no change", "least_change_taken_as_resolved": "7%"}, "dielectric constant κ": {"bar": "missed, with an error in a change of 37% (45% among films), against a bar of 15% and 90% for predicting no change", "least_change_taken_as_resolved": "57%"}, "Tauc gap": {"bar": "missed, with an error in a change of 23%, against a bar of 9% and 39% for predicting no change", "least_change_taken_as_resolved": "26%"}, "mean bond length": {"bar": "missed, with an error in a change of 2.7% among films, against a bar of 2% and 22% for predicting no change", "least_change_taken_as_resolved": "4%"}, "mean coordination number": {"bar": "missed, with an error in a change of 13% (15% among films), against a bar of 10% and 69% for predicting no change", "least_change_taken_as_resolved": "17%"}}}, "atoms_in_the_cell": {"Al": 38, "Hf": 3, "N": 10, "O": 48}, "density_g_per_cm3": 3.757, "youngs_modulus_gpa": 192.773, "mean_coordination": 4.512, "mean_bond_length_angstrom": 1.849, "formation_energy_ev_per_atom": -2.902, "bulk_modulus_gpa": 147.318, "shear_modulus_gpa": 75.19, "failures": [], "structure_from_the_learned_potential": {"cubic_cell_side_angstrom": 10.301, "positions_angstrom": {"Al": [[2.429, 5.943, 0.449], [6.958, 6.303, 4.62], [9.7, 6.718, 2.834], [2.23, 8.11, 2.665], [4.457, 5.163, 8.771], [8.515, 4.339, 3.199], [0.312, 9.11, 7.654], [4.815, 1.779, 2.112], [5.843, 3.197, 4.184], [0.743, 2.967, 4.807], [6.394, 8.971, 6.462], [7.919, 9.089, 1.713], [8.674, 1.761, 8.207], [3.107, 4.544, 3.446], [8.206, 8.57, 8.934], [7.226, 6.195, 7.697], [2.09, 0.752, 1.952], [4.673, 7.727, 0.427], [0.458, 8.625, 0.549], [0.844, 2.071, 7.762], [2.856, 3.041, 10.071], [6.912, 10.23, 3.878], [3.265, 7.754, 7.968], [8.298, 3.909, 5.891], [3.397, 1.795, 4.412], [9.735, 4.785, 8.492], [2.126, 4.987, 6.744], [3.808, 9.404, 5.607], [1.834, 7.18, 5.145], [7.483, 5.758, 0.503], [4.986, 8.146, 3.419], [5.03, 4.8, 1.405], [9.014, 0.813, 5.842], [7.233, 2.522, 0.753], [6.248, 0.236, 9.564], [9.09, 8.259, 5.599], [9.527, 1.431, 2.798], [1.185, 10.182, 4.82]], "Hf": [[10.207, 3.709, 1.012], [3.124, 0.11, 9.495], [3.762, 2.187, 7.203]], "N": [[2.334, 1.891, 8.721], [2.804, 0.646, 5.721], [4.685, 3.575, 2.802], [8.559, 2.853, 2.048], [3.618, 6.717, 9.472], [0.653, 8.682, 5.759], [7.142, 4.416, 4.581], [9.995, 0.644, 7.454], [10.249, 1.307, 4.535], [7.903, 9.735, 5.397]], "O": [[2.318, 5.29, 4.895], [9.904, 2.984, 8.715], [3.893, 8.222, 1.98], [9.109, 4.976, 10.143], [7.624, 6.896, 9.293], [4.239, 4.103, 10.178], [8.394, 0.143, 2.693], [8.689, 6.988, 4.396], [6.485, 8.879, 2.707], [1.009, 7.145, 3.544], [3.279, 1.686, 0.838], [5.939, 1.318, 0.879], [5.451, 6.568, 3.866], [6.19, 1.545, 3.586], [4.849, 1.13, 8.458], [2.59, 6.781, 6.725], [6.634, 4.166, 0.703], [9.947, 8.897, 9.381], [4.511, 8.704, 7.067], [5.938, 5.159, 8.006], [9.055, 8.049, 7.361], [9.635, 3.996, 4.72], [1.743, 9.905, 0.593], [3.494, 4.192, 7.613], [5.773, 6.432, 0.901], [7.482, 9.4, 0.091], [0.644, 1.812, 1.734], [3.645, 0.794, 3.014], [6.934, 9.605, 8.057], [8.134, 2.275, 6.553], [2.117, 9.106, 8.305], [1.677, 4.306, 0.157], [2.195, 2.975, 3.782], [1.476, 9.756, 3.075], [4.795, 9.347, 9.979], [7.57, 1.687, 9.489], [4.592, 2.709, 5.39], [8.1, 5.871, 2.239], [5.407, 9.445, 4.846], [1.433, 3.133, 6.432], [0.028, 4.955, 2.469], [3.195, 8.204, 4.403], [9.429, 8.136, 1.685], [8.498, 5.011, 7.244], [1.517, 7.329, 1.033], [3.282, 5.53, 1.964], [6.822, 7.187, 6.257], [0.892, 5.363, 7.914]]}}, "structure_relaxed_by_dft": {"cubic_cell_side_angstrom": 10.295, "positions_angstrom": {"Al": [[2.421, 5.937, 0.441], [6.946, 6.299, 4.615], [9.693, 6.716, 2.834], [2.224, 8.107, 2.658], [4.466, 5.154, 8.766], [8.516, 4.342, 3.201], [0.312, 9.106, 7.646], [4.811, 1.773, 2.108], [5.833, 3.196, 4.181], [0.743, 2.977, 4.805], [6.392, 8.962, 6.461], [7.91, 9.079, 1.717], [8.667, 1.764, 8.202], [3.093, 4.536, 3.432], [8.204, 8.574, 8.932], [7.24, 6.197, 7.696], [2.091, 0.746, 1.942], [4.67, 7.723, 0.428], [0.454, 8.624, 0.549], [0.842, 2.07, 7.751], [2.856, 3.034, 10.065], [6.906, 10.222, 3.882], [3.267, 7.753, 7.963], [8.289, 3.911, 5.889], [3.393, 1.794, 4.405], [9.732, 4.788, 8.492], [2.134, 4.989, 6.736], [3.805, 9.399, 5.61], [1.829, 7.176, 5.138], [7.474, 5.754, 0.505], [4.971, 8.148, 3.422], [5.024, 4.795, 1.403], [9.005, 0.81, 5.84], [7.228, 2.521, 0.752], [6.246, 0.238, 9.562], [9.085, 8.247, 5.6], [9.526, 1.423, 2.791], [1.181, 10.173, 4.811]], "Hf": [[10.201, 3.703, 1.007], [3.127, 0.111, 9.485], [3.768, 2.192, 7.199]], "N": [[2.333, 1.888, 8.71], [2.792, 0.648, 5.721], [4.672, 3.566, 2.798], [8.552, 2.848, 2.055], [3.618, 6.711, 9.463], [0.651, 8.674, 5.755], [7.131, 4.417, 4.577], [9.984, 0.645, 7.45], [10.241, 1.309, 4.535], [7.897, 9.721, 5.395]], "O": [[2.31, 5.283, 4.888], [9.901, 2.989, 8.71], [3.885, 8.22, 1.976], [9.097, 4.973, 10.141], [7.625, 6.898, 9.296], [4.231, 4.101, 10.171], [8.388, 0.139, 2.695], [8.684, 6.977, 4.398], [6.475, 8.872, 2.709], [1.011, 7.138, 3.533], [3.282, 1.676, 0.829], [5.937, 1.306, 0.883], [5.436, 6.567, 3.87], [6.181, 1.539, 3.597], [4.855, 1.136, 8.456], [2.599, 6.782, 6.714], [6.624, 4.161, 0.706], [9.945, 8.901, 9.372], [4.517, 8.7, 7.071], [5.967, 5.142, 8.035], [9.043, 8.039, 7.362], [9.625, 3.995, 4.718], [1.747, 9.893, 0.585], [3.508, 4.199, 7.596], [5.765, 6.428, 0.899], [7.485, 9.401, 0.095], [0.649, 1.808, 1.728], [3.637, 0.789, 3.009], [6.932, 9.601, 8.054], [8.126, 2.275, 6.547], [2.114, 9.102, 8.296], [1.673, 4.296, 0.157], [2.188, 2.97, 3.778], [1.471, 9.75, 3.066], [4.798, 9.335, 9.966], [7.559, 1.693, 9.48], [4.584, 2.711, 5.388], [8.095, 5.869, 2.237], [5.405, 9.438, 4.849], [1.438, 3.135, 6.429], [0.025, 4.952, 2.469], [3.194, 8.206, 4.396], [9.425, 8.135, 1.687], [8.506, 5.015, 7.237], [1.512, 7.325, 1.02], [3.271, 5.523, 1.955], [6.81, 7.174, 6.255], [0.902, 5.362, 7.914]]}}, "run_times": ["melt and quench on the learned potential PET-MAD-S 1.6 (with VASP's single points, to correct its pressure), 6 runs (99 to 102 atoms): 3,243 to 6,287 s each on 4 vCPUs (AMD EPYC, Intel Xeon).", "r²SCAN+rVV10 relaxation in VASP, 6 runs (99 to 102 atoms): 286 to 529 s each on 16 vCPUs (AMD EPYC).", "r²SCAN response to a field in VASP, 4 runs (99 to 102 atoms): 831 to 1,233 s each on 16 vCPUs (AMD EPYC).", "r²SCAN+rVV10 force constants in VASP, 4 runs (99 to 102 atoms): 496 to 810 s each on 16 vCPUs (AMD EPYC).", "r²SCAN+rVV10 elastic constants in VASP, 6 runs (99 to 102 atoms): 523 to 1,472 s each on 16 vCPUs (AMD EPYC, Intel Xeon).", "HSE06 levels in VASP, 4 runs (99 to 102 atoms): 97 to 168 s each on 16 vCPUs (AMD EPYC, Intel Xeon).", "r²SCAN optical spectrum in VASP, 4 runs (99 to 102 atoms): 380 to 603 s each on 16 vCPUs (AMD EPYC)."]}